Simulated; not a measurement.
{"formula": "Li2CaGeSe4", "space_group": "I-42m", "property": "spin–orbit splittings at the band edges", "method": {"name": "r²SCAN with spin–orbit coupling", "program": "dft", "known_error": "In our tests on 11 semiconductors with no atom heavier than tellurium, r²SCAN's split-off energies were typically 5% under the measured ones (in Carrier and Wei, arXiv:cond-mat/0403409), while its gaps are usually too narrow, and its spin splittings have had only one test against measurement (Sakano et al., arXiv:1205.3005)."}, "notes": ["The bands, and so the gap, were made self-consistent with spin–orbit coupling, with no atom moved.", "Coordinates of k are in the reciprocal axes of the conventional cell.", "The remaining notes are on the crystal's structure and ground state.", "The gap in r²SCAN is typically 20 to 30% too narrow, by our tests."], "values": {"r²SCAN_gap_without_the_coupling_eV": 1.57, "r²SCAN_gap_with_the_coupling_eV": 1.56, "valence_top_at": "zone-boundary point k = (0, 0, 1)", "conduction_bottom_at": "zone-boundary point k = (0, 0, 1)", "valence_spin_splitting_meV": 0, "valence_spin_splitting_coefficient_α_eV_Å": 0.07, "conduction_spin_splitting_meV": 0, "conduction_spin_splitting_coefficient_α_eV_Å": "under 0.05"}, "structure": {"cell": {"a": 6.869, "c": 7.821}, "sites": [["Li", "4d", 0, 0.5, 0.25], ["Ca", "2a", 0, 0, 0], ["Ge", "2b", 0, 0, 0.5], ["Se", "8i", 0.1992, 0.1992, 0.3287]], "relaxed_in": "r²SCAN", "starting_structure": "a calculated one, made by putting other elements into a structure from the Materials Project or the Crystallography Open Database and relaxing it with the learned potential PET-OMat"}, "ground_state": {"method": "r²SCAN", "program": "dft", "energy_above_hull_meV_per_atom": 19, "magnetic_order": "none"}, "notes_on_the_results": {"notes": ["Without the coupling, neither edge is a threefold level that lies clear of the other bands, so no split-off energy is given.", "Spins at the valence edge: the band's two branches lie within 1 meV of each other. Near the zone-boundary point k = (0, 0, 1) they part by 2αk, with a linear coefficient α of 0.07 eV Å across [0 0 1] and next to nothing along it. The spins turn the opposite way to k as k goes round the point, in Dresselhaus's pattern. Their component along any one axis makes up at most 50% of their squared length, with each direction of k weighted by its splitting squared. Rashba's pattern makes up 0% of the spins' squared length, with the same weights.", "Spins at the conduction edge: the band's two branches lie within 1 meV of each other. Near the zone-boundary point k = (0, 0, 1) they have no splitting that is linear in k, or one with a coefficient under 0.05 eV Å. The fit gives about 0.019, which is too small to be resolved here."]}, "run_times": {"this_property": ["r²SCAN+SOC single point with band energies (8 atoms, 75 k-points, with a search for the band edges over many further k-points): 25 s on 16 vCPUs (Intel Xeon)."]}}